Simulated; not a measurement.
{"formula": "Na4Ba3P4", "space_group": "Immm", "property": "spin–orbit splittings at the band edges", "method": {"name": "r²SCAN with spin–orbit coupling", "program": "dft", "known_error": "In our tests on 11 semiconductors with no atom heavier than tellurium, r²SCAN's split-off energies were typically 5% under the measured ones (in Carrier and Wei, arXiv:cond-mat/0403409), while its gaps are usually too narrow, and its spin splittings have had only one test against measurement (Sakano et al., arXiv:1205.3005)."}, "notes": ["The bands, and so the gap, were made self-consistent with spin–orbit coupling, with no atom moved.", "The crystal has an inversion, which with time reversal keeps every level twofold, so no band's spins are split.", "Coordinates of k are in the reciprocal axes of the conventional cell."], "caution": "The crystal's structure or ground state is in some doubt; see the notes after the results.", "structure": {"cell": {"a": 4.813, "b": 7.409, "c": 15.85}, "sites": [["Na", "8l", 0, 0.2987, 0.3246], ["Ba", "2a", 0, 0, 0], ["Ba", "4j", 0.5, 0, 0.373], ["P", "4h", 0, 0.1534, 0.5], ["P", "4i", 0, 0, 0.2077]], "relaxed_in": "r²SCAN+rVV10", "starting_structure": "a calculated one from the Open Quantum Materials Database"}, "values": {"r²SCAN_gap_without_the_coupling_eV": 0.54, "r²SCAN_gap_with_the_coupling_eV": 0.54, "valence_top_at": "zone-boundary point k = (0, 0, 1)", "conduction_bottom_at": "zone-boundary point k = (0, 0.5, 0.5)", "valence_spin_splitting_meV": 0, "valence_spin_splitting_coefficient_α_eV_Å": 0, "conduction_spin_splitting_meV": 0, "conduction_spin_splitting_coefficient_α_eV_Å": 0}, "ground_state": {"method": "r²SCAN+rVV10", "program": "dft", "energy_above_hull_meV_per_atom": 0, "magnetic_order": "none"}, "notes_on_the_results": {"notes": ["Without the coupling, neither edge is a threefold level that lies clear of the other bands, so no split-off energy is given.", "The remaining notes are on the crystal's structure and ground state.", "In r²SCAN+rVV10, a gap as narrow as this crystal's is often half the real one, or less."]}, "run_times": {"this_property": ["r²SCAN single point, 2 runs (11 atoms): 8 s (45 k-points) and 12 s (135 k-points) on 4 vCPUs (Intel Xeon).", "r²SCAN single point with band energies (11 atoms, 96 k-points, bands at 79 k-points): 7 s on 16 vCPUs (AMD EPYC).", "r²SCAN single point with band energies (11 atoms, 96 k-points, bands at 16 k-points): 13 s on 4 vCPUs (Intel Xeon).", "r²SCAN+SOC single point with band energies (11 atoms, 48 k-points, with a search for the band edges over many further k-points): 31 s on 16 vCPUs (Intel Xeon).", "Together these used 12 vCPU-minutes."]}}